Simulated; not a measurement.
{"formula": "Y4CBiSb", "space_group": "Cmcm", "property": "plasma frequency and Fermi velocity", "method": {"name": "r²SCAN+rVV10", "program": "The DFT code and BoltzTraP2 26.3.1", "known_error": "In our tests on 28 metals, its plasma frequencies missed the measured ones by 13% in the median and were mostly too high, most of all in the magnets Fe and FeSn, at 1.7 and 2.6 times the measured."}, "notes": ["BoltzTraP2 interpolated the bands from 1750 irreducible k-points. The sums over the Fermi surface are at 300 K, without spin–orbit coupling. The plasma frequency is Drude's, unscreened. All electrons are taken to have one mean free path λ, which isn't calculated. Correlations that make electrons heavier are left out.", "These are the figures of the magnetic order that is given, and can change much with that order.", "The remaining notes are on the crystal's structure and ground state.", "r²SCAN+rVV10 can give a metal moments that are too large, or that the real one lacks, and can choose the wrong order."], "structure": {"cell": {"a": 6.759, "b": 15.849, "c": 6.76}, "sites": [["Y", "4c", 0, 0.0906, 0.25], ["Y", "4c", 0, 0.4065, 0.25], ["Y", "8d", 0.25, 0.25, 0], ["C", "4c", 0, 0.2493, 0.25], ["Bi", "4c", 0, 0.6056, 0.25], ["Sb", "4c", 0, 0.8913, 0.25]], "relaxed_in": "r²SCAN+rVV10", "starting_structure": "a calculated one from the Alexandria database"}, "values": {"plasma_frequency_eV": 2.86, "rms_fermi_velocity_1e5_m_per_s": 3.37, "resistivity_times_mean_free_path_1e-16_ohm_m2": 22.4, "lowest_plasma_frequency_eV": 2.59, "highest_plasma_frequency_eV": 3.04, "resistivity_times_mean_free_path_along_best_axis_1e-16_ohm_m2": 20.6, "resistivity_times_mean_free_path_along_worst_axis_1e-16_ohm_m2": 26.3, "spin_polarisation_of_current_percent": 21}, "ground_state": {"method": "r²SCAN+rVV10", "program": "dft", "energy_above_hull_meV_per_atom": 27, "magnetic_order": "ferromagnetic", "kind_of_order_is_decided_in_this_method": false}, "notes_on_the_results": {"notes": ["The plasma frequency is 3.04 eV along c, 2.93 along a and 2.59 along b, with a root mean square of 2.86.", "The resistivity times λ is 20.6 × 10⁻¹⁶ Ω m² along c, 21.2 along a and 26.3 along b, with a harmonic mean of 22.4.", "The mean plasma frequency is 2.22 eV for the majority spin and 1.80 eV for the minority spin, which add in squares. In these sums the two spins have 0.47 and 0.24 states per eV and atom, with root-mean-square velocities of 3.21 and 3.67 × 10⁵ m/s. With one relaxation time, the current's spin polarisation is 21%, in favour of the majority spin."]}, "run_times": {"this_property": ["r²SCAN+rVV10 single point with band energies, 11 runs (14 atoms, 256 k-points, spin-polarised): from 1.7 min (bands at 42 k-points) to 5.5 min (bands at 320 k-points) on 16 vCPUs (AMD EPYC), summing to 34 min.", "BoltzTraP2, band interpolation and Boltzmann transport, 5 runs (14 atoms, 16 bands): from 4 s (42 irreducible k-points) to 17 s (1,750 irreducible k-points) on 4 vCPUs (Intel Xeon), summing to 36 s.", "Together these used 9.0 vCPU-hours."]}}